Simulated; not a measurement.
{"material": "amorphous W₇₆Ni₂₄", "nominal_atomic_percent": {"Ni": 24.0, "W": 76.0}, "how_its_cells_were_made": "The learned potential PET-MAD-S 1.6 cooled 6 melts of about 100 atoms (starting temperature 2700 to 2900 K) at 21 to 23 K/ps, with its pressure corrected to DFT's, to 45% of their starting temperature, and then to 300 K in a few ps. VASP, in r²SCAN at one k-point, without spin, then relaxed each glass's atoms and volume at 0 K. So fast a quench leaves more disorder than a real glass has, and the composition may really crystallise or unmix.", "cell": "Number 5 of 5. One cell's values scatter about the glass's.", "atoms_in_the_cell": {"Ni": 24, "W": 76}, "structure": {"method": "A learned potential's quench, relaxed in r²SCAN by VASP.", "cubic_cell_side_angstrom": 11.427, "positions_angstrom": {"Ni": [[9.99, 2.2, 8.17], [1.43, 9.42, 3.18], [2.14, 0.02, 1.53], [4.35, 1.86, 0.78], [3.03, 6.93, 5.88], [10.41, 8.77, 2.66], [8.09, 10.68, 9.32], [0.24, 3.0, 10.11], [3.75, 6.04, 10.28], [0.87, 7.32, 1.7], [0.42, 2.57, 6.72], [4.99, 10.71, 9.76], [10.36, 7.8, 0.34], [2.83, 8.91, 1.28], [5.29, 6.32, 5.1], [5.28, 8.57, 1.54], [0.19, 0.37, 11.38], [8.8, 5.89, 11.4], [1.64, 5.29, 9.33], [9.78, 3.67, 0.6], [3.86, 0.0, 5.67], [6.6, 9.57, 11.22], [3.82, 9.39, 8.1], [6.39, 2.29, 1.77]], "W": [[5.16, 2.18, 6.76], [6.84, 0.74, 11.03], [10.75, 6.93, 9.26], [7.93, 9.89, 6.24], [2.99, 6.14, 1.28], [4.12, 4.66, 6.57], [5.36, 3.79, 3.97], [2.95, 2.51, 5.38], [6.61, 10.87, 2.14], [2.6, 3.03, 8.4], [7.93, 7.99, 1.79], [9.04, 10.36, 0.56], [3.22, 0.41, 8.1], [9.48, 1.38, 10.51], [2.47, 7.34, 8.34], [0.07, 5.44, 11.36], [2.81, 2.92, 2.43], [9.33, 3.3, 5.99], [7.49, 5.96, 8.99], [10.76, 5.16, 4.88], [2.51, 3.94, 11.22], [6.75, 4.33, 6.51], [6.19, 6.58, 11.26], [1.88, 0.41, 3.9], [0.89, 9.45, 7.99], [5.65, 6.22, 2.58], [4.84, 1.92, 9.73], [9.4, 8.44, 7.72], [6.5, 8.84, 8.61], [9.35, 7.67, 4.72], [4.3, 8.42, 10.51], [7.2, 7.26, 6.34], [7.92, 1.24, 6.63], [3.07, 5.13, 3.92], [7.18, 3.67, 10.98], [2.39, 1.42, 10.81], [8.41, 8.19, 10.37], [0.61, 2.71, 4.24], [4.97, 4.36, 0.87], [7.42, 2.12, 4.11], [0.46, 9.65, 0.91], [4.65, 1.29, 3.45], [4.98, 8.94, 5.95], [5.87, 11.24, 7.58], [7.84, 5.45, 4.31], [0.26, 7.17, 6.6], [9.21, 5.78, 7.03], [11.26, 4.52, 7.96], [9.76, 3.36, 3.18], [0.4, 2.37, 1.32], [10.88, 0.17, 2.61], [9.96, 6.2, 2.31], [8.68, 10.33, 3.57], [10.64, 9.87, 9.94], [3.62, 7.69, 3.53], [7.65, 4.57, 1.94], [4.02, 10.17, 3.37], [0.86, 7.16, 4.1], [10.24, 0.81, 5.18], [6.23, 11.23, 4.85], [0.76, 4.75, 2.32], [4.4, 10.87, 0.68], [10.08, 11.13, 7.6], [2.28, 9.37, 5.69], [1.61, 4.82, 6.16], [9.38, 4.19, 9.61], [5.04, 6.82, 7.82], [8.75, 1.44, 1.67], [1.21, 0.36, 6.36], [0.6, 0.78, 8.94], [2.33, 10.23, 10.28], [6.5, 8.48, 3.9], [7.34, 2.49, 8.75], [1.47, 7.74, 10.68], [5.08, 4.42, 9.08], [11.01, 9.7, 5.19]]}}, "density": {"method": "The volume that VASP's r²SCAN gave after the learned potential's quench.", "known_error": "Against 31 measured amorphous metals it was 3% high on average, and its root-mean-square error in a change was 9%.", "g_per_cm3": 17.1}, "resistivity": {"method": "Calculated by the Kubo–Greenwood formula, in r²SCAN without spin, by our plane-wave PAW DFT code, at 500 eV on a shifted 3×3×3 mesh. The formula's delta function is broadened to a half-width of 0.1 eV at 1/e of its height. The conductivity is averaged over the axes. The structure is VASP's relaxed one, with no thermal motion, so the temperature enters only by the Fermi function. Spin–orbit coupling, localisation beyond the cell, and a real sample's impurities, voids and surfaces are left out.", "known_error": "It narrowly missed our bar on 93 measured amorphous metals with under 40% of Mn, Fe and Co. It was about 10% low on average, and the root-mean-square error of the logarithm was 26% (32% among films), against 53% for one constant. By a split made afterwards, the 71 that are based on transition metals give 21% against 28%, with 83% of clearly different pairs in the right order, where our bar is 85%. All ten that measure over 300 µΩ cm came out at 0.4 to 0.7 of that. Only one of the 93 held nitrogen, and none was a boride or phosphide of an early transition metal.", "at_300_k_microohm_cm": 137.0, "at_other_broadenings_microohm_cm": {"0.05 eV": 139.0, "0.2 eV": 132.0, "0.4 eV": 129.0}, "notes_on_the_results": {"cautions": ["Among the checked alloys that were calculated at 100 to 200 µΩ cm, one constant did as well as this method (22%), so a small difference from another such alloy may not be real."]}}, "density_of_states": {"method": "Our sums over the same levels, in r²SCAN without spin, by our plane-wave PAW DFT code, each broadened by exp(−x²/s²) with s = 0.15 eV, and counting both spins.", "known_error": "It wasn't checked against measurements. A measured Sommerfeld coefficient is larger than the bare one, by the electrons' coupling to vibrations and spins.", "at_the_fermi_level_per_ev_and_atom": 0.77}, "run_times": ["r²SCAN ground state and Kubo–Greenwood sums in our DFT code (100 atoms): 274 s on 16 vCPUs (AMD EPYC)."]}